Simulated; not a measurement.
{"formula": "AlAs", "space_group": "P4_2/mnm", "property": "effective masses", "method": {"name": "r²SCAN without spin–orbit coupling or phonons, as the bare bands' conductivity masses, averaged over each edge's carriers at 300 K", "program": "The DFT code and BoltzTraP2 26.3.1", "known_error": "In our tests against HSE06 with spin–orbit coupling, r²SCAN's mean masses were 8% off for the electrons of 12 semiconductors and 13% off for the holes of nine, which were mostly too light."}, "notes": ["A carrier's mass is the harmonic mean over directions.", "The distance to the next band is the least at one k-point, among the states within 0.1 eV of the edge.", "Coordinates of k are in the reciprocal axes of the conventional cell.", "The remaining notes are on the crystal's structure and ground state.", "The gap in r²SCAN is typically 20 to 30% too narrow, by our tests."], "structure": {"cell": {"a": 6.894, "c": 4.034}, "sites": [["Al", "4f", 0.1722, 0.1722, 0], ["As", "4g", 0.1867, 0.8133, 0]], "relaxed_in": "r²SCAN", "starting_structure": "a calculated one from the Alexandria database"}, "values": {"electron_mass_mₑ": 0.31, "electron_masses_by_direction_mₑ": {"in the ab plane": 0.28, "along c": 0.39}, "electron_density_of_states_mass_mₑ": 0.49, "effective_density_of_conduction_states_at_300_K_per_cm3": 8.7e+18, "conduction_bottom_at": "A", "distance_to_the_next_conduction_band_eV": 0.0, "hole_mass_mₑ": 0.48, "hole_masses_by_direction_mₑ": {"in the ab plane": 0.37, "along c": 1.4}, "hole_density_of_states_mass_mₑ": 1.4, "effective_density_of_valence_states_at_300_K_per_cm3": 4.2e+19, "valence_top_at": "near k = (0.07, 0.07, 0)", "distance_to_the_next_valence_band_eV": 0.0}, "measured": ["Measured on AlAs (F-43m): electron mass 0.71 m_e (density-of-states, X minimum).", "Measured on AlAs (zincblende, F-43m): electron mass 0.35 m_e (300 K).", "Measured on AlAs (zinc blende, F-43m): electron mass 0.71 m_e (density-of-states).", "Measured on AlAs (zincblende, F-43m): electron mass 0.35 m_e (X minimum).", "Measured on AlAs (F-43m): electron mass 0.71 m_e (low temperature).", "Measured on AlAs (F-43m): electron mass 0.35 m_e (density-of-states, approximate)."], "ground_state": {"method": "r²SCAN", "program": "dft", "energy_above_hull_meV_per_atom": 73, "magnetic_order": "none"}, "notes_on_the_results": {"notes": ["Two bands meet at the conduction bottom.", "The remaining notes are on the crystal's structure and ground state.", "The crystal lies 73 meV per atom above another structure of this formula, a measured one (COD 1540257) in space group F-43m."]}, "run_times": {"this_property": ["r²SCAN single point with band energies (8 atoms, 48 k-points, bands at 40 k-points): 8 s on 4 vCPUs (AMD EPYC).", "r²SCAN single point with band energies, 5 runs (8 atoms, 48 k-points): from 7 s (bands at 177 k-points) to 9 s (bands at 320 k-points) on 16 vCPUs (AMD EPYC), summing to 40 s.", "BoltzTraP2, band interpolation and Boltzmann transport (8 atoms, 6 bands, 663 irreducible k-points): 20 s on 4 vCPUs (Intel Xeon).", "Together these used 13 vCPU-minutes."]}}